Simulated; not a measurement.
{"series": "SiCl2I*, on the clean faces of conductors", "what_changes": "the face", "about": "These values are gathered from the members' own records, and the series may have further members that aren't given here. A pair of members is compared in the methods that have both. The methods disagree on it if two put it in opposite orders, each by more than any stated margin, and it's otherwise too close to tell if one is within that margin. Signs are counted likewise. A percentage is null where the mean size is within the margin. Agreement between methods doesn't show that they're right.", "quantities": [{"quantity": "the energy of 2 HCl(g) + SiH4(g) + HI(g) → SiCl2I* + 3.5 H2(g), in eV", "methods_and_checks": ["Plane-wave PAW DFT. rev-vdW-DF2 made the structures and vibrations, from starts that learned potentials proposed, and r²SCAN+rVV10, optB88-vdW and RPBE are single points on those structures. optB88-vdW is close kin to rev-vdW-DF2, so their agreement shows little, and RPBE has no dispersion, so it binds large fragments too weakly. A star marks what is adsorbed. Each fragment is alone in its cell on a clean face, where a film that grows is crowded and rough. Energies are electronic, with no zero-point energy unless they say so. Against 9 binding energies of H, O and small molecules on Ru, Rh and Ir, derived from measurements, the mean absolute error was 0.33 eV (29% of the mean size) in rev-vdW-DF2, 0.49 (43%) in r²SCAN+rVV10, 0.33 (29%) in optB88-vdW and 0.29 (25%) in RPBE. In rev-vdW-DF2, all of them were too strong. RPBE's error is mostly that of NH₃ and two alkanes, which it binds too weakly or not at all. In rev-vdW-DF2, 7 differences between them of over 0.2 eV (0.61 on average) were 25% off, and 100% had the right sign. So rev-vdW-DF2 missed our pass mark (0.2 eV and 25%, with differences under 50% off and 85% right in sign). Trends between faces are barely tested. No measured case had a halogen, a precursor or a large ligand, or was on Mo or a compound."], "members": [{"member": "C49-TiSi₂(021)", "note": "It moves an atom of the slab by 1.34 Å, so it doesn't simply lie on the face as that was cut. It is 0.12 eV higher in rev-vdW-DF2 in the lowest pose found with no bond past the usual limit. In DFT 1 of its 6 starts didn't stay whole, and the lowest of those became SiCl2* + I*, so this minimum may be a high and short-lived one, whose energy is no guide to how strongly the face binds it.", "rev-vdW-DF2": -3.29, "r²SCAN+rVV10": -3.4, "optB88-vdW": -3.34, "RPBE": -1.73}, {"member": "C54-TiSi₂(111)", "rev-vdW-DF2": -3.33, "r²SCAN+rVV10": -3.31, "optB88-vdW": -3.4, "RPBE": -2.13}, {"member": "C54-TiSi₂(131)", "rev-vdW-DF2": -4.74, "r²SCAN+rVV10": -4.74, "optB88-vdW": -4.8, "RPBE": -3.3}, {"member": "CoSi₂(110)", "note": "In DFT 1 of its 5 starts didn't stay whole, and the lowest of those became SiCl2* + I*, so this minimum may be a high and short-lived one, whose energy is no guide to how strongly the face binds it.", "rev-vdW-DF2": -3.86, "r²SCAN+rVV10": -4.08, "optB88-vdW": -3.92, "RPBE": -2.66}, {"member": "CoSi₂(111)", "rev-vdW-DF2": -3.46, "r²SCAN+rVV10": -3.64, "optB88-vdW": -3.52, "RPBE": -2.21}, {"member": "CsCl-type RuSi(110)", "rev-vdW-DF2": -4.17, "r²SCAN+rVV10": -4.33, "optB88-vdW": -4.22, "RPBE": -2.85}, {"member": "HfSi(210)", "rev-vdW-DF2": -4.46, "r²SCAN+rVV10": -4.47, "optB88-vdW": -4.56, "RPBE": -3.07}, {"member": "MnP-type RhSi(011)", "rev-vdW-DF2": -3.79, "r²SCAN+rVV10": -3.95, "optB88-vdW": -3.86, "RPBE": -2.42}, {"member": "Mo₃Si(110)", "rev-vdW-DF2": -4.01, "r²SCAN+rVV10": -4.0, "optB88-vdW": -4.06, "RPBE": -2.67}, {"member": "Mo₅Si₃(110)", "rev-vdW-DF2": -3.59, "r²SCAN+rVV10": -3.46, "optB88-vdW": -3.62, "RPBE": -1.76}, {"member": "NbSi₂(10-12)", "rev-vdW-DF2": -3.52, "r²SCAN+rVV10": -3.51, "optB88-vdW": -3.56, "RPBE": -2.23}, {"member": "NiSi(010)", "rev-vdW-DF2": -3.62, "r²SCAN+rVV10": -3.86, "optB88-vdW": -3.72, "RPBE": -2.37}, {"member": "NiSi(111)", "rev-vdW-DF2": -3.65, "r²SCAN+rVV10": -3.82, "optB88-vdW": -3.72, "RPBE": -2.44}, {"member": "NiSi₂(111)", "rev-vdW-DF2": -3.32, "r²SCAN+rVV10": -3.47, "optB88-vdW": -3.47, "RPBE": -2.22}, {"member": "PtSi(011)", "rev-vdW-DF2": -3.48, "r²SCAN+rVV10": -3.73, "optB88-vdW": -3.61, "RPBE": -2.5}, {"member": "ScSi(010)", "rev-vdW-DF2": -4.93, "r²SCAN+rVV10": -4.98, "optB88-vdW": -5.11, "RPBE": -3.73}, {"member": "TaSi₂(10-12)", "rev-vdW-DF2": -3.49, "r²SCAN+rVV10": -3.5, "optB88-vdW": -3.53, "RPBE": -2.2}, {"member": "TiSi(210)", "note": "In DFT 2 of its 5 starts didn't stay whole, and the lowest of those became SiCl2* + I*, so this minimum may be a high and short-lived one, whose energy is no guide to how strongly the face binds it.", "rev-vdW-DF2": -4.18, "r²SCAN+rVV10": -4.14, "optB88-vdW": -4.26, "RPBE": -2.74}, {"member": "Ti₅Si₃(0001)", "note": "It has no spin in r²SCAN+rVV10, which would make the slab a stronger magnet. Its energy includes rev-vdW-DF2's change with spin less the clean slab's, of -0.01 eV. It had the program's warning on its electronic state: unconfirmed state.", "rev-vdW-DF2": -5.26, "r²SCAN+rVV10": -5.41, "optB88-vdW": -5.27, "RPBE": -3.7}, {"member": "ZrSi₂(021)", "rev-vdW-DF2": -3.51, "r²SCAN+rVV10": -3.64, "optB88-vdW": -3.59, "RPBE": -2.23}, {"member": "hexagonal MoSi₂(10-11)", "note": "It moves an atom of the slab by 1.09 Å, so it doesn't simply lie on the face as that was cut. In DFT 2 of its 3 starts didn't stay whole, and the lowest of those became SiClI* + Cl*, so this minimum may be a high and short-lived one, whose energy is no guide to how strongly the face binds it.", "rev-vdW-DF2": -3.33, "r²SCAN+rVV10": -3.5, "optB88-vdW": -3.41, "RPBE": -1.91}, {"member": "tetragonal MoSi₂(110)", "rev-vdW-DF2": -4.48, "r²SCAN+rVV10": -4.43, "optB88-vdW": -4.49, "RPBE": -2.97}, {"member": "tetragonal MoSi₂(112)", "note": "In DFT 2 of its 5 starts didn't stay whole, and the lowest of those became SiClI* + Cl*, so this minimum may be a high and short-lived one, whose energy is no guide to how strongly the face binds it.", "rev-vdW-DF2": -3.52, "r²SCAN+rVV10": -3.68, "optB88-vdW": -3.68, "RPBE": -2.53}, {"member": "tetragonal WSi₂(112)", "rev-vdW-DF2": -3.56, "r²SCAN+rVV10": -3.72, "optB88-vdW": -3.7, "RPBE": -2.56}, {"member": "δ-Ni₂Si(100)", "note": "In DFT 1 of its 5 starts didn't stay whole, and the lowest of those became SiCl2* + I*, so this minimum may be a high and short-lived one, whose energy is no guide to how strongly the face binds it.", "rev-vdW-DF2": -4.53, "r²SCAN+rVV10": -4.77, "optB88-vdW": -4.53, "RPBE": -3.1}], "agreement": {"margin": 0.05, "all methods but RPBE": {"on_each_member's_sign": {"agree": 25, "disagree": 0}, "on_each_pair's_order": {"agree": 248, "disagree": 7, "too_close_to_tell": 45}}, "all methods": {"on_each_member's_sign": {"agree": 25, "disagree": 0}, "on_each_pair's_order": {"agree": 237, "disagree": 22, "too_close_to_tell": 41}}, "r²SCAN+rVV10 against rev-vdW-DF2": {"on_each_member's_sign": {"agree": 25, "disagree": 0}, "on_each_pair's_order": {"agree": 254, "disagree": 6, "too_close_to_tell": 40}, "mean_difference": -0.0984, "mean_absolute_difference_as_percent_of_the_mean_size": 3.1, "mean_absolute_difference_in_changes_between_members_as_percent_of_their_mean_size": 19.9}, "optB88-vdW against rev-vdW-DF2": {"on_each_member's_sign": {"agree": 25, "disagree": 0}, "on_each_pair's_order": {"agree": 262, "disagree": 1, "too_close_to_tell": 37}, "mean_difference": -0.0748, "mean_absolute_difference_as_percent_of_the_mean_size": 1.9, "mean_absolute_difference_in_changes_between_members_as_percent_of_their_mean_size": 8.7}, "RPBE against rev-vdW-DF2": {"on_each_member's_sign": {"agree": 25, "disagree": 0}, "on_each_pair's_order": {"agree": 243, "disagree": 18, "too_close_to_tell": 39}, "mean_difference": 1.31, "mean_absolute_difference_as_percent_of_the_mean_size": 33.8, "mean_absolute_difference_in_changes_between_members_as_percent_of_their_mean_size": 35.6}}}]}